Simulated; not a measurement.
{"step": "SiF3CH3* → CH3* + SiF3*", "face": "Mo₅Si₃(110)", "about": "Part of a network of reactions for the thermal atomic layer deposition of Mo5Si3 on itself. The slab was cut from the crystal at rev-vdW-DF2's lattice (a = 9.661, c = 4.905 Å), and is 6.8 Å thick, with its lowest 39% of atoms held and Si outermost. In rev-vdW-DF2 it had the lowest surface energy of 18 endings of 3 low-index faces that aren't polar, each in its smallest cell, at chemical potentials midway between those of the film's equilibria with its two neighbouring solids. In rev-vdW-DF2's tests of this slab with Cl, CO and an adatom, a finer k-mesh than the energies' moved an energy of adsorption by up to 0.01 eV (0.7%), a wider cell (where the site was the same) by 0.010 eV (0.5%), and more held layers by 0.11 eV (5.8%), where the percentages are of those energies' mean size.", "method": "Plane-wave PAW DFT in our DFT code. rev-vdW-DF2 made the structures and vibrations, from starts that learned potentials proposed, and r²SCAN+rVV10, optB88-vdW and RPBE are single points on those structures. optB88-vdW is close kin to rev-vdW-DF2, so their agreement shows little, and RPBE has no dispersion, so it binds large fragments too weakly. A star marks what is adsorbed. Each fragment is alone in its cell on a clean face, where a film that grows is crowded and rough. Energies are electronic, with no zero-point energy unless they say so. The slab is Mo30Si24, with its lowest 21 atoms held, in a cell of 1.01 nm² by 25 Å, with a dipole correction. Its k-mesh is 2×2 shifted for structures and 3×3 for energies, which are extrapolated from a Gaussian smearing of 0.2 eV. Each energy had a search for lower electronic states. rev-vdW-DF2's also tested for a magnet, and the other methods have spin only where it found one. Wavenumbers are with the slab held still, so by the reduced mass the stretch of a bond to one of its atoms is too low, by up to about half where that atom is much the lighter. Reactants and products are each at their lowest found, and apart, from runs that aren't among those timed here. For a metal complex that any cycle doses, a whole silane, H2, O2, O3 and N2O, that is only among the forms in which it lands from the gas. Free molecules and solids were relaxed in rev-vdW-DF2 too, in cells and meshes of their own, and each method has one cutoff for them and the slab. Atoms count as bonded within 1.22 times the sum of their covalent radii plus 0.1 Å, and hollows of different stacking aren't told apart.", "search": "The learned potential PET-MAD began 18 scans and 40 guesses with the bonds half made, and refined the lowest, which it also tried at 24 other places. Another learned potential climbed from 32 copies of the lowest tops. DFT tried 2 of the lowest paths, and a lower one may exist. Moves between sites and conformers are taken to be faster than the step. One calculator jumped between all these structures, which is the likely cause of any warning on its trajectory's energy.", "known_errors": ["Against 15 barriers of small molecules on Ru, Rh, Ir and NiAl, derived from measurements (three are those of functionals that match molecular beams, one of them RPBE), the mean absolute error was 0.41 eV (46% of the mean size) in rev-vdW-DF2, 0.50 (55%) in r²SCAN+rVV10, 0.35 (39%) in optB88-vdW and 0.16 (18%) in RPBE. On average rev-vdW-DF2 put the 7 from the gas 0.56 eV (77%) too low, the 5 splittings on the surface 0.29 eV (31%) too low and the 3 recombinations 0.28 eV (22%) too high. In rev-vdW-DF2, 29 differences between them of over 0.2 eV (0.87 on average) were 58% off, and 86% had the right sign. So rev-vdW-DF2 missed our pass mark (0.2 eV and 25%, with differences under 50% off and 85% right in sign). RPBE met it. Trends between faces are barely tested. No measured case had a halogen, a precursor or a large ligand, or was on Mo or a silicide.", "A random 162 steps were searched again on PET-MAD alone, about three times as hard and from another seed. In rev-vdW-DF2 its top was over 0.1 eV lower (about 14% of a typical barrier) in 24, and that much higher in 11. Only 10 of the lower ones were converged saddles that lead to the products, and those were at most 0.5 eV lower.", "As a test of the program alone, VASP made r²SCAN+rVV10 single points on the same structures for 1099 steps of smaller fragments without spin. Its barriers differed from our DFT code's by a mean 0.004 eV (0.6% of their mean size), and by at most 0.03."], "outcome": "The top is a saddle that was converged on DFT's forces, with a negative curvature along its mode. DFT relaxations from its two sides gave the structures before and after it. Those could stop at 0.05 eV/Å, so either may be a shelf and no true minimum.", "top_above_the_reactants_eV": {"rev-vdW-DF2": 1.79, "r²SCAN+rVV10": 1.75, "optB88-vdW": 1.89, "RPBE": 2.17, "range": "0.42 eV, 22% of their mean size (0.14 eV without RPBE)"}, "top_above_the_free_molecule_eV": {"rev-vdW-DF2": 1.48, "r²SCAN+rVV10": 1.4, "optB88-vdW": 1.49, "RPBE": 2.28, "range": "0.88 eV, 53% of their mean size (0.09 eV without RPBE)", "signs": "agree"}, "reaction_energy_eV": {"rev-vdW-DF2": -0.42, "r²SCAN+rVV10": -0.46, "optB88-vdW": -0.33, "RPBE": 0.15, "range": "0.61 eV, 179% of their mean size (0.13 eV without RPBE)", "signs": "differ, but only by RPBE's"}, "rates": {"about": "By transition-state theory, at kT/h over the highest in free energy of the top and the two sides, with no tunnelling, diffusion or count of equivalent paths. Where two fragments meet, a constant is per site, and is to be multiplied by both coverages. The adsorbate's atoms vibrate harmonically on a rigid slab, with imaginary modes and those under 50 cm⁻¹ raised to that, which understates the entropy of what is loosely bound.", "°C": [200, 300, 400], "forward": {"rev-vdW-DF2_zero_point_change_to_the_top_eV": -0.04, "rev-vdW-DF2_prefactor_over_the_top_at_300_°C_per_s": "7.5e+10", "log10_rate_constant_per_s": {"rev-vdW-DF2": [-7.7, -4.4, -2.2], "r²SCAN+rVV10": [-7.3, -4.1, -1.8], "optB88-vdW": [-8.8, -5.4, -2.9], "RPBE": [-11.8, -7.8, -5.0], "range": [4.5, 3.7, 3.2], "range_without_RPBE": [1.5, 1.3, 1.1]}}, "backward": {"rev-vdW-DF2_zero_point_change_to_the_top_eV": 0.0, "rev-vdW-DF2_prefactor_over_the_top_at_300_°C_per_s": "4.2e+12", "log10_rate_constant_per_s": {"rev-vdW-DF2": [-10.9, -6.8, -3.9], "r²SCAN+rVV10": [-10.9, -6.8, -3.9], "optB88-vdW": [-11.2, -7.0, -4.1], "RPBE": [-8.9, -5.2, -2.5], "range": [2.3, 1.8, 1.6], "range_without_RPBE": [0.3, 0.2, 0.2]}}, "from_the_gas": {"about": "Of an ideal gas that is trapped at every collision, and then either leaves or takes this step, on 15 sites a nm².", "collisions_per_site_and_s_at_10_Pa": [8100.0, 7300.0, 6800.0], "log10_chance_per_collision": {"rev-vdW-DF2": [-20.4, -17.5, -15.5], "r²SCAN+rVV10": [-19.6, -16.8, -14.9], "optB88-vdW": [-20.5, -17.6, -15.6], "RPBE": [-29.0, -24.6, -21.5], "range": [9.4, 7.8, 6.6], "range_without_RPBE": [0.9, 0.8, 0.7]}}}, "in_rev-vdW-DF2": {"apart": {"SiF3CH3*": "no bond to the slab", "CH3*": "C to 2 Mo; H to 1 Mo", "SiF3*": "Si to 2 Mo; F to 1 Mo"}, "along_the_path": {"before": {"eV_against_the_top_on_the_structures_mesh": -1.61, "parting_C1–Si5_Å": 1.83, "bonded": "no bond to the slab"}, "top": {"eV_against_the_top_on_the_structures_mesh": 0.0, "parting_C1–Si5_Å": 2.14, "bonded": "C to 1 Si; Si to 1 Mo and 2 Si; F to 1 Mo"}, "after": {"eV_against_the_top_on_the_structures_mesh": -1.51, "parting_C1–Si5_Å": 3.27, "bonded": "C to 1 Si; Si to 1 Si"}}, "at_the_top": {"bonds_to_the_slab_Å": {"C1–Si(s)": [2.32], "Si5–Si(s)": [2.5, 2.56], "Si5–Mo(s)": [3.02], "F8–Mo(s)": [2.31]}, "own_bonds_Å": {"C1–H2": 1.11, "C1–H3": 1.09, "C1–H4": 1.1, "C1–Si5": 2.14, "Si5–F6": 1.61, "Si5–F7": 1.62, "Si5–F8": 1.72}, "bader_charge_e": -0.46, "bader_charges_e": {"C1": -0.63, "H2": 0.07, "H3": 0.05, "H4": 0.04, "Si5": 2.56, "F6": -0.85, "F7": -0.84, "F8": -0.85}, "work_function_eV": {"clean": 4.92, "with_it": 5.25}, "d_band_centre_of_the_bonded_atoms_when_clean_eV": -0.32, "largest_move_of_a_slab_atom_Å": 0.11, "wavenumbers_cm-1": "204i 56 79 95 118 167 201 249 262 291 334 370 431 554 661 737 779 837 1189 1367 1382 2890 2995 3068", "structure_Å": "C1 0.00 0.00 2.16; H2 -0.47 0.29 3.12; H3 0.81 -0.69 2.41; H4 0.37 0.93 1.71; Si5 -1.97 -0.80 1.93; F6 -2.72 0.00 3.12; F7 -1.40 -2.13 2.66; F8 -3.32 -1.66 1.30; Si(s) -0.27 -0.89 0.03; Mo(s) -2.64 -1.57 -0.91; Si(s) -2.18 0.85 0.06"}}, "notes": ["SiF3CH3* is taken as it lands from the gas, with no full bond from its Si to the slab. A form with one may be much lower, and may be the one in which it lands on another face.", "In RPBE the reactant lies above the free molecule at this structure, so that method's rates here mean little."], "run_times": ["a search for a fragment's poses with the learned potential PET-MAD (62 atoms): 639 s on 16 vCPUs (AMD EPYC).", "a search for a step's saddles with the learned potential PET-MAD (62 atoms): 1,663 s on 16 vCPUs (AMD EPYC).", "rev-vdW-DF2 search for a saddle and its ends in our DFT code, with the learned potential PET-MAD choosing the steps (62 atoms): 1,132 s on 16 vCPUs (Intel Xeon).", "rev-vdW-DF2 relaxation of a slab in our DFT code (54 atoms): 20 s on 16 vCPUs (AMD EPYC).", "rev-vdW-DF2 single point on a slab in our DFT code, with a search for lower electronic states, 3 runs (54 to 62 atoms): 17 to 158 s each on 16 vCPUs (AMD EPYC, Intel Xeon).", "r²SCAN+rVV10 single point on a slab in our DFT code, with a search for lower electronic states, 2 runs (54 to 62 atoms): 51 to 145 s each on 16 vCPUs (AMD EPYC).", "optB88-vdW single point on a slab in our DFT code, with a search for lower electronic states, 2 runs (54 to 62 atoms): 41 to 78 s each on 16 vCPUs (AMD EPYC, Intel Xeon).", "RPBE single point on a slab in our DFT code, with a search for lower electronic states, 2 runs (54 to 62 atoms): 41 to 56 s each on 16 vCPUs (Intel Xeon).", "searches for saddles and their ends with a learned potential, and not DFT (62 atoms): 20 s on one shared H100.", "rev-vdW-DF2 force constants of an adsorbate by finite differences in our DFT code, 2 runs (62 atoms): 253 to 272 s each on 16 vCPUs (AMD EPYC, Intel Xeon)."]}